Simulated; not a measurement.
{"formula": "C17H19IN2O", "space_group": "P-1", "property": "orbital make-up of the electronic states", "method": {"name": "r²SCAN+rVV10, with Löwdin's projections of the states", "program": "our DFT code", "known_error": "In our tests on 61 crystals, our DFT code and VASP agreed within 0.05 eV on a centre and 1 point on a share nine times in ten, but another choice of orbitals often changes a share by 10 to 60% of itself, and typically moves a centre by 0.1 eV, or by 0.3 for an early metal's d and 0.7 for a metal's p."}, "notes": ["Our DFT code projects the states on free atoms' orbitals, made orthogonal by Löwdin's method, and our own script averages over energy, so counts and shares are approximate.", "A shell's centre is the mean energy of the middle 80% of its filled states, over all its element's atoms, and its marks are the means around their 10% and 90% points. Its count includes its share of the bonds, so a formally empty shell has one too.", "What a shell has below the lowest energy that is counted, as in the 2s bands of N, O and F, is left out, so its count can be short.", "Energies are from the valence-band top, and states are counted down to −12 eV. A shell may have gaps between its marks, so its centre is a mean and needn't be a level. Weight in a distant band can pull a mark far out, and the centre too.", "The shares of the highest filled and the lowest empty state are means over any states that are degenerate with them. Those within 0.3 eV can differ, since a flatter band nearby can outweigh that state.", "The rest of the states lies in shells that aren't named, such as most elements' outer s, or in no orbital, as between the atoms.", "These states are calculated without spin–orbit coupling, which would split I 5p.", "The remaining notes are on the crystal's structure and ground state.", "In a crystal of molecules, the gap in r²SCAN+rVV10 was typically 35 to 45% narrower than by G₀W₀ in our tests."], "structure": {"cell": {"a": 9.411, "b": 9.546, "c": 10.085, "alpha": 70.12, "beta": 68.41, "gamma": 67.83}, "sites": [["C", "2i", 0.0406, 0.3214, 0.4271], ["C", "2i", 0.0454, 0.1232, 0.2718], ["C", "2i", 0.059, 0.0087, 0.209], ["C", "2i", 0.075, 0.7098, 0.1378], ["C", "2i", 0.0701, 0.1638, 0.8247], ["C", "2i", 0.0701, 0.0476, 0.7577], ["C", "2i", 0.0832, 0.6275, 0.0419], ["C", "2i", 0.0956, 0.8153, 0.6263], ["C", "2i", 0.1999, 0.6549, 0.2041], ["C", "2i", 0.2107, -0.0108, 0.6553], ["C", "2i", 0.2056, 0.4956, 0.0156], ["C", "2i", 0.222, 0.8797, 0.5886], ["C", "2i", 0.2285, 0.5526, 0.5872], ["C", "2i", 0.3211, 0.5199, 0.1827], ["C", "2i", 0.3248, 0.4334, 0.0912], ["C", "2i", 0.4489, 0.7729, 0.8375], ["C", "2i", 0.4451, 0.2163, 0.9737], ["H", "2i", 0.0178, 0.3779, 0.5135], ["H", "2i", -0.0097, 0.671, 0.9869], ["H", "2i", 0.0855, 0.3956, 0.3213], ["H", "2i", 0.1312, 0.2103, 0.4443], ["H", "2i", 0.1451, 0.1697, 0.239], ["H", "2i", 0.1685, 0.9687, 0.1276], ["H", "2i", 0.1984, 0.7147, 0.2791], ["H", "2i", 0.1809, 0.4744, 0.6895], ["H", "2i", 0.2081, 0.4371, 0.9394], ["H", "2i", 0.2633, 0.4971, 0.4969], ["H", "2i", 0.309, 0.037, 0.6248], ["H", "2i", 0.3344, 0.5671, 0.5944], ["H", "2i", 0.3368, 0.1837, -0.0018], ["H", "2i", 0.3789, 0.8885, 0.8552], ["H", "2i", 0.3676, 0.7027, 0.8694], ["H", "2i", 0.4129, 0.4787, 0.2387], ["H", "2i", 0.4541, 0.8882, 0.025], ["H", "2i", 0.4643, 0.2904, 0.8625], ["H", "2i", 0.4909, 0.2158, 0.2799], ["O", "2i", 0.1963, 0.1557, 0.8437], ["N", "2i", 0.1073, 0.7022, 0.562], ["N", "2i", 0.4352, 0.2945, 0.0786], ["I", "2i", 0.4275, 0.833, 0.4122]], "relaxed_in": "r²SCAN+rVV10", "starting_structure": "a measured one from the Crystallography Open Database"}, "values": {"filled_shells": {"C 2p": {"electrons_per_atom": 2.8, "centre_eV": -5.38, "lower_mark_eV": -9.3, "upper_mark_eV": -1.8}, "H 1s": {"electrons_per_atom": 0.7, "centre_eV": -5.83, "lower_mark_eV": -9.6, "upper_mark_eV": -3.3}, "O 2p": {"electrons_per_atom": 4.6, "centre_eV": -3.57, "lower_mark_eV": -6.8, "upper_mark_eV": -0.9}, "N 2p": {"electrons_per_atom": 3.1, "centre_eV": -4.64, "lower_mark_eV": -8.2, "upper_mark_eV": -0.1}, "I 5p": {"electrons_per_atom": 4.9, "centre_eV": -2.28, "lower_mark_eV": -5.1, "upper_mark_eV": -1.2}}, "shares_within_0.3_eV_of_the_valence_band_top_percent": {"C 2p": 44, "N 2p": 38, "H 1s": 9, "O 2p": 5, "I 5p": 2, "the rest": 2}, "shares_within_0.3_eV_of_the_conduction_band_bottom_percent": {"C 2p": 68, "O 2p": 16, "N 2p": 6, "H 1s": 3, "I 5p": 2, "the rest": 5}, "shares_of_the_highest_filled_state_percent": {"C 2p": 46, "N 2p": 38, "H 1s": 9, "I 5p": 2, "O 2p": 2, "the rest": 2}, "shares_of_the_lowest_empty_state_percent": {"C 2p": 68, "O 2p": 14, "N 2p": 5, "H 1s": 3, "I 5p": 3, "the rest": 6}}, "ground_state": {"method": "r²SCAN+rVV10", "program": "our DFT code", "energy_above_hull_meV_per_atom": 206, "magnetic_order": "none"}, "run_times": {"this_property": ["Our DFT code, r²SCAN+rVV10 single point with density of states (80 atoms, 3×3×3 k-mesh, 294-point k-mesh for the density of states): 3.0 min on 16 vCPUs (AMD EPYC)."]}}